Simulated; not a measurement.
{"title": "On fluorinated monoclinic HfO₂(-111), with 18.3 F per nm², Ga(CH₃)₃ hands one CH₃ to one Hf atom, and leaves with one of the surface's halogen atoms", "sort": "barrier of a ligand exchange", "process": "A model of a step in thermal atomic layer etching. Materials and reagents are varied systematically, so this pair needn't be a known or workable etch.", "equation": "F* + Ga(CH₃)₃ → CH₃* + GaF(CH₃)₂", "notation": "A star marks what is bound to the surface. Each gas is the one written molecule, though some would condense or form dimers, as those of Al and Ga do strongly.", "surface": "fluorinated monoclinic HfO₂(-111), with 18.3 F per nm². The reacting atom is one of the top Hf atoms, chosen for its bonds to F. It starts with 5 F and 3 O as neighbours, of which 1 F is terminal. Only paths that hand the ligand to that atom were searched.", "series": [{"series": "On fluorides and fluorinated surfaces, Ga(CH₃)₃ hands one CH₃ to a metal atom, and leaves with one of the surface's halogen atoms", "what_changes": "the surface", "here": "fluorinated monoclinic HfO₂(-111), with 18.3 F per nm²"}, {"series": "On surfaces of HfO₂ that end in a halide, Ga(CH₃)₃ hands one CH₃ to a metal atom, and leaves with one of the surface's halogen atoms", "what_changes": "the face or the site", "here": "fluorinated monoclinic HfO₂(-111), with 18.3 F per nm²"}, {"series": "On fluorinated monoclinic HfO₂(-111), with 18.3 F per nm², a reagent hands one CH₃ to one Hf atom, and leaves with one of the surface's halogen atoms", "what_changes": "the reagent", "here": "Ga(CH₃)₃"}, {"series": "On fluorinated monoclinic HfO₂(-111), with 18.3 F per nm², M(CH₃)₃ hands one CH₃ to one Hf atom, and leaves with one of the surface's halogen atoms", "what_changes": "the central atom M", "here": "Ga"}, {"series": "On fluorinated monoclinic HfO₂(-111), with 18.3 F per nm², GaL₃ hands one L to one Hf atom, and leaves with one of the surface's halogen atoms", "what_changes": "the ligand L", "here": "CH₃"}], "method": {"slab": "The slab was cut from the bulk crystal, with 3 trilayers, of which the lowest is held. Some of the top layer's O were each exchanged for two F, at places that were sought with the learned potential PET-MAD and ranked in r²SCAN+rVV10. That layer is an oxyfluoride, with about a quarter of the F below the surface. Its back has the same ending, which is held too. For this record DFT relaxed all but the 48 held atoms of the slab's 132 (Hf₃₆O₄₈F₄₈), in a periodic cell of 11.87 by 12.09 Å at 114° (1.31 nm²) that is 27.5 Å high.", "dft": "Plane-wave PAW DFT, with a cutoff of 570 eV (around which the plane waves fade out), the Γ point alone, Gaussian smearing of 0.02 eV and a dipole correction. Each gas is one molecule in a box, at the same cutoff. Structures were converged on r²SCAN+rVV10's own forces, to 0.03 eV/Å unless a doubt says otherwise, by our optimiser, in which a learned potential only chooses the next point. Each energy is then a single point with a search for lower electronic states, magnetic ones included. The values in HSE06-D3(BJ), rev-vdW-DF2, RPBE and ωB97M-V are such single points on r²SCAN+rVV10's structures, and not those methods' own minima or saddles. RPBE has no dispersion term, so can put a state that dispersion binds, as it does a large adsorbed molecule, far too high.", "search": "Paths were searched with the potential PET-MAD (PET-MAD-S 1.6, learned from r²SCAN without spin), with D3(BJ) added. From 45 choices of reacting atoms it relaxed 302 poses with the bonds half made, tried to climb from 61 of them to saddles, and drove the bonds from 20 other starts, and found 32 paths, repeats included. The choices were of these sorts: Ga goes to a terminal F of the same Hf atom; Ga goes to a terminal F that isn't bonded to that Hf atom; Ga goes to a bridging F of the same Hf atom; Ga goes to a bridging F that isn't bonded to that Hf atom. 2 of the lowest paths were then tried in DFT. The record gives one that runs downhill from the gas if there is one, and otherwise the lowest, preferring those without side reactions. Each saddle has a negative curvature in DFT, and was followed down on both sides. A lower path, or another reaction altogether, may exist. Any barrier between the gas and the path's start wasn't searched for in DFT. Where a path's products lie above its saddle, it was ranked mostly by their energy in the potential. The potential also searched for deeper bound states, from about 30 starts in which the ligand had already passed.", "zero_point_terms": "They are harmonic, from the vibrations of 15 atoms at and around the reacting bonds, with all the others held.", "warnings": "The optimiser's points go through the program's interface for dynamics, which can warn of a trajectory's energy whenever the search jumps to an unrelated structure. A real change of electronic state at a given structure shows against its single point, and is then listed as a doubt."}, "known_errors": ["This sort missed our check against the temperatures at which chlorosilanes begin to exchange Cl for F on fluoride powders, which tests only an order. Over 14 cases, the path's highest point over the free reagent in r²SCAN+rVV10 put 16 of 22 like pairs (73%) in the measured order, where the mark was 75% and chance gives 50%. No other reagent or sort of surface was tested. Si(CH₃)₄, which doesn't react, lay above SiCl₄ on 5 of the 5 fluorides that have both values, where the mark was 5 of 6. No single step's measured barrier was found.", "A search with twice the effort and another seed led DFT to a highest saddle or a product over 0.1 eV lower in 8 of 28 repeated cases (by up to 1.19 eV), and to another sort of outcome in 3. On bare oxides alone, it found a lower one in 4 of 7. A finer k-mesh changed 14 cases' energies by 0.003 eV on average (0.4% of their mean size), and by at most 0.01.", "Molecules and crystals passed our check of the changes between like cases, against measured or tabulated enthalpies, which include the vibrations that these energies lack. r²SCAN+rVV10's mean errors, with their shares of the enthalpies' mean size, were 0.17 eV (5%) for 19 sublimations of halides, 0.10 eV (9%) for 13 gaseous dimers and adducts, 0.31 eV (33%) for 9 gas reactions that each exchange two to four F for Cl (half of it from InF₃ alone) and 0.33 eV (35%) for 4 reactions that form gaseous acetylacetonates. In the first two groups its values mostly lie above the enthalpies. On r²SCAN+rVV10's structures the four shares were 4, 8, 50 and 52% in HSE06-D3(BJ); 11, 10, 39 and 46% in rev-vdW-DF2; 43, 42, 41 and 53% in RPBE; 4, 5, 35 and 24% in ωB97M-V.", "Energies are electronic ones, extrapolated to no smearing, with no zero-point, thermal or entropy terms and no spin–orbit coupling. They hold for this slab and coverage, and the slab's size wasn't varied for this case."], "doubts": ["Some of these results are doubtful; see the notes after them."], "reacting_bonds": {"site_and_mechanism": "Ga goes to a terminal F of the same Hf atom", "bonds_to_form": ["C138–Hf112", "Ga133–F131"], "bonds_to_break": ["Ga133–C138"], "bonds_free_to_break_or_stay": ["F131–Hf112"]}, "outcome": "One saddle was found on the path. This path's largest rise is from the path's start to the products apart. Off this path, a larger rise is the leaving molecule's desorption (with any later settling of the surface), after the exchange, from the most strongly bound state that a separate search found.", "values": [{"quantity": "barrier", "definition": "The energy of the saddle less that of the path's start.", "eV": {"r²SCAN+rVV10": 0.65, "HSE06-D3(BJ)": 0.65, "rev-vdW-DF2": 0.65, "RPBE": 0.9, "ωB97M-V": 0.71}, "agreement": "The slab's 4 methods with dispersion span 0.06 eV, or 9% of r²SCAN+rVV10's value.", "zero_point_term_to_add_eV": {"r²SCAN+rVV10": 0.04}}, {"quantity": "saddle's energy from the gas", "definition": "The energy of the saddle less that of the reactants apart. It's negative where the saddle lies below the gas's level.", "eV": {"r²SCAN+rVV10": 0.06, "HSE06-D3(BJ)": 0.01, "rev-vdW-DF2": 0.23, "RPBE": 1.15, "ωB97M-V": 0.1}, "agreement": "The slab's 4 methods with dispersion agree on the sign, and span 0.22 eV. RPBE, without dispersion, has the same sign as r²SCAN+rVV10.", "zero_point_term_to_add_eV": {"r²SCAN+rVV10": 0.08}}, {"quantity": "reverse barrier", "definition": "The energy of the saddle less that of the path's end.", "eV": {"r²SCAN+rVV10": 0.06, "HSE06-D3(BJ)": 0.08, "rev-vdW-DF2": 0.08, "RPBE": 0.11, "ωB97M-V": 0.08}, "agreement": "The slab's 4 methods with dispersion span 0.02 eV.", "zero_point_term_to_add_eV": {"r²SCAN+rVV10": 0.0}}, {"quantity": "largest rise", "definition": "Each method's own largest rise from one state to a later one, between the reactants and the products, among the path's states that it calculated. In r²SCAN+rVV10 it's from the path's start to the products apart.", "eV": {"r²SCAN+rVV10": 1.58, "HSE06-D3(BJ)": 1.57, "rev-vdW-DF2": 1.38, "RPBE": 1.15, "ωB97M-V": 1.57}, "agreement": "The slab's 4 methods with dispersion span 0.20 eV, or 13% of r²SCAN+rVV10's value.", "zero_point_term_to_add_eV": {"r²SCAN+rVV10": -0.03}}, {"quantity": "adsorption energy", "definition": "The energy of the path's start less that of the reactants apart. It's negative where the gas binds, before it reacts. Only places near the reacting sites were searched.", "eV": {"r²SCAN+rVV10": -0.58, "HSE06-D3(BJ)": -0.64, "rev-vdW-DF2": -0.42, "RPBE": 0.25, "ωB97M-V": -0.6}, "agreement": "The slab's 4 methods with dispersion agree on the sign, and span 0.22 eV, or 38% of r²SCAN+rVV10's value. RPBE, without dispersion, has the opposite sign to r²SCAN+rVV10.", "zero_point_term_to_add_eV": {"r²SCAN+rVV10": 0.04}}, {"quantity": "reaction energy", "definition": "The energy of the products apart less that of the reactants apart. It's negative where the step releases energy. The surface after was relaxed from this path's end, and may not be in its lowest form.", "eV": {"r²SCAN+rVV10": 1.0, "HSE06-D3(BJ)": 0.93, "rev-vdW-DF2": 0.96, "RPBE": 1.09, "ωB97M-V": 0.97}, "agreement": "The slab's 4 methods with dispersion agree on the sign, and span 0.07 eV, or 7% of r²SCAN+rVV10's value. RPBE, without dispersion, has the same sign as r²SCAN+rVV10.", "zero_point_term_to_add_eV": {"r²SCAN+rVV10": 0.01}}, {"quantity": "reaction energy before anything leaves", "definition": "The energy of the path's end less that of the reactants apart.", "eV": {"r²SCAN+rVV10": 0.0, "HSE06-D3(BJ)": -0.07, "rev-vdW-DF2": 0.15, "RPBE": 1.03, "ωB97M-V": 0.03}, "agreement": "The slab's 4 methods with dispersion disagree on the sign, and span 0.22 eV.", "zero_point_term_to_add_eV": {"r²SCAN+rVV10": 0.09}}, {"quantity": "desorption energy of what leaves", "definition": "The energy of the products apart less that of the path's end. It includes the surface's relaxation afterwards, and no barrier to it was searched for.", "eV": {"r²SCAN+rVV10": 1.0, "HSE06-D3(BJ)": 1.0, "rev-vdW-DF2": 0.81, "RPBE": 0.06, "ωB97M-V": 0.94}, "agreement": "The slab's 4 methods with dispersion agree on the sign, and span 0.19 eV, or 19% of r²SCAN+rVV10's value. RPBE, without dispersion, has the same sign as r²SCAN+rVV10.", "zero_point_term_to_add_eV": {"r²SCAN+rVV10": -0.08}}, {"quantity": "energy of the deepest bound state that a separate search found", "definition": "From the reactants apart. The potential proposed it, and DFT relaxed it. The way into it wasn't calculated. In it the exchange is done, and the molecule that is to leave is still adsorbed. It has the bonds Hf107–F127 2.10, Hf112–C142 2.18, F127–Ga133 2.03, F132–Ga133 2.03, Ga133–C134 1.93 and Ga133–C138 1.93 Å. Hf112 has moved 1.9 Å.", "eV": {"r²SCAN+rVV10": -0.99, "HSE06-D3(BJ)": -1.25, "rev-vdW-DF2": -0.99, "RPBE": -0.84, "ωB97M-V": -0.96}, "agreement": "The slab's 4 methods with dispersion agree on the sign, and span 0.29 eV, or 29% of r²SCAN+rVV10's value. RPBE, without dispersion, has the same sign as r²SCAN+rVV10."}, {"quantity": "rise from that state", "definition": "The energy of the leaving gas and the surface after the step, less that state's. It is the leaving molecule's desorption (with any later settling of the surface), after the exchange, from the most strongly bound state that a separate search found. It matters only if the molecule reaches that state. The other values count from the path's own states.", "eV": {"r²SCAN+rVV10": 1.99, "HSE06-D3(BJ)": 2.18, "rev-vdW-DF2": 1.96, "RPBE": 1.93, "ωB97M-V": 1.93}, "agreement": "The slab's 4 methods with dispersion span 0.25 eV, or 13% of r²SCAN+rVV10's value."}], "rate_constants": {"about": "log₁₀ of rates in s⁻¹ over one saddle at one site, by harmonic transition-state theory. Each takes its method's energies, and r²SCAN+rVV10's quantum vibrations of the atoms that the zero-point terms cover, with those under 50 cm⁻¹ raised to that. The spread is that of the methods with dispersion. It isn't the whole error, since tunnelling, other paths, anharmonic motion and the other atoms' entropy are left out. None is given where a barrier is too low for the theory, or from a molecule that the method binds by under 3kT. They haven't been checked against measurements, and aren't rates of growth or etching.", "tables": [{"of": "From the gas over the saddle. It's for a free site and an ideal gas at 1 Torr, and holds while adsorbed molecules mostly desorb again. None is given where they would mostly fill the site. The products lie above this saddle, so the whole step can be far slower.", "rates": [{"celsius": 150, "log10_per_second": {"r²SCAN+rVV10": -2.6, "HSE06-D3(BJ)": -2.0, "rev-vdW-DF2": -4.7, "RPBE": -15.6, "ωB97M-V": -3.2}, "spread_in_decades": 2.7}, {"celsius": 250, "log10_per_second": {"r²SCAN+rVV10": -2.3, "HSE06-D3(BJ)": -1.8, "rev-vdW-DF2": -3.9, "RPBE": -12.7, "ωB97M-V": -2.7}, "spread_in_decades": 2.1}, {"celsius": 350, "log10_per_second": {"r²SCAN+rVV10": -2.0, "HSE06-D3(BJ)": -1.6, "rev-vdW-DF2": -3.4, "RPBE": -10.8, "ωB97M-V": -2.4}, "spread_in_decades": 1.8}]}, {"of": "From the path's start over the saddle. The molecule can desorb instead, so this doesn't rank gases by how readily they react. The products lie above this saddle, so the whole step can be far slower.", "rates": [{"celsius": 150, "log10_per_second": {"r²SCAN+rVV10": 3.1, "HSE06-D3(BJ)": 3.1, "rev-vdW-DF2": 3.1, "RPBE": null, "ωB97M-V": 2.4}, "spread_in_decades": 0.7}, {"celsius": 250, "log10_per_second": {"r²SCAN+rVV10": 4.6, "HSE06-D3(BJ)": 4.6, "rev-vdW-DF2": 4.6, "RPBE": null, "ωB97M-V": 4.0}, "spread_in_decades": 0.6}, {"celsius": 350, "log10_per_second": {"r²SCAN+rVV10": 5.6, "HSE06-D3(BJ)": 5.6, "rev-vdW-DF2": 5.6, "RPBE": null, "ωB97M-V": 5.2}, "spread_in_decades": 0.4}]}, {"of": "Backwards from the path's end over the saddle. The molecule can desorb instead, so this doesn't rank gases by how readily they react.", "rates": [{"celsius": 150, "log10_per_second": {"r²SCAN+rVV10": 11.6, "HSE06-D3(BJ)": 11.5, "rev-vdW-DF2": 11.4, "RPBE": null, "ωB97M-V": 11.4}, "spread_in_decades": 0.2}, {"celsius": 250, "log10_per_second": {"r²SCAN+rVV10": 11.8, "HSE06-D3(BJ)": 11.6, "rev-vdW-DF2": 11.6, "RPBE": null, "ωB97M-V": 11.6}, "spread_in_decades": 0.2}, {"celsius": 350, "log10_per_second": {"r²SCAN+rVV10": 11.9, "HSE06-D3(BJ)": 11.8, "rev-vdW-DF2": 11.7, "RPBE": null, "ωB97M-V": 11.7}, "spread_in_decades": 0.2}]}]}, "states": {"about": "All of these are r²SCAN+rVV10's, unless a key names another method. An atom's number is its place in the cell, and a bonded neighbour is any atom within about 1.3 times the sum of the covalent radii, which at a saddle can be a mere contact. Energies count from the surface before the step, with any arriving gas far away. An imaginary wavenumber is from DFT's curvature along a direction that the optimiser's model gave, so its size is a lower limit. Stiff vibrations are the harmonic ones above 1300 cm⁻¹, of the atoms around the reacting bonds alone. A slab's gap and edges are those of the whole thin slab at its k-points, surface states and underside included, so they aren't the material's own. Where a molecule has no bound empty level, its LUMO is a state of its box. The dipole is the whole cell's, and is positive where its positive end is on top.", "in_order": [{"state": "the surface before the step", "is": "a minimum", "lengths_Å": {"F131–Hf112": 1.89}, "bonded_neighbours_Å": {"Hf112": "F131 1.89, F102 2.18, F119 2.21, F122 2.32, F116 2.42, O109 2.02, O89 2.15, O86 2.17", "F131": "Hf112 1.89"}, "bader_charges_e": {"Hf112": 2.82, "F131": -0.67}, "gap_eV": {"r²SCAN+rVV10": 5.26, "HSE06-D3(BJ)": 6.45}, "band_edges_from_the_vacuum_eV": {"r²SCAN+rVV10": {"highest_filled": -9.73, "lowest_empty": -4.48}, "HSE06-D3(BJ)": {"highest_filled": -10.62, "lowest_empty": -4.17}}, "dipole_e_Å": 0.02}, {"state": "the arriving gas", "is": "a molecule of GaC₃H₉", "lengths_Å": {"Ga133–C138": 1.96}, "bonded_neighbours_Å": {"Ga133": "C134 1.96, C142 1.96, C138 1.96", "C138": "H140 1.09, H139 1.09, H141 1.09, Ga133 1.96"}, "bader_charges_e": {"Ga133": 1.31, "C138": -0.41}, "homo_lumo_gap_eV": {"r²SCAN+rVV10": 5.43, "HSE06-D3(BJ)": 6.16}}, {"state": "the path's start", "is": "a minimum", "energy_eV": -0.58, "lengths_Å": {"C138–Hf112": 3.88, "Ga133–F131": 2.32, "Ga133–C138": 1.98, "F131–Hf112": 1.92}, "bonded_neighbours_Å": {"Hf112": "F131 1.92, F102 2.18, F119 2.20, F122 2.29, F116 2.44, O109 2.01, O89 2.13, O86 2.14", "F131": "Hf112 1.92, Ga133 2.32", "Ga133": "C134 1.96, C142 1.96, C138 1.98, F131 2.32", "C138": "H140 1.09, H139 1.09, H141 1.09, Ga133 1.98"}, "bader_charges_e": {"Hf112": 2.83, "F131": -0.71, "Ga133": 1.36, "C138": -0.42, "sum over the atoms from the gas": 0.02}, "gap_eV": {"r²SCAN+rVV10": 1.77, "HSE06-D3(BJ)": 2.65}, "dipole_e_Å": -0.08}, {"state": "the saddle", "is": "a saddle", "energy_eV": 0.06, "lengths_Å": {"C138–Hf112": 2.4, "Ga133–F131": 1.94, "Ga133–C138": 2.4, "F131–Hf112": 2.03}, "angles_deg": {"Ga133–C138–Hf112": 89, "F131–Hf112–C138": 77, "C138–Ga133–F131": 78, "Hf112–F131–Ga133": 116}, "imaginary_wavenumber_per_cm": 72, "bonded_neighbours_Å": {"Hf112": "F131 2.03, F119 2.12, F122 2.18, F102 2.36, F116 2.43, O109 2.05, O86 2.40, O89 2.43, C138 2.40", "F131": "Ga133 1.94, Hf112 2.03", "Ga133": "C134 1.93, C142 1.93, C138 2.40, F131 1.94, H141 1.99", "C138": "H140 1.09, H139 1.09, H141 1.11, Hf112 2.40, Ga133 2.40"}, "bader_charges_e": {"Hf112": 2.75, "F131": -0.74, "Ga133": 1.46, "C138": -0.5}, "gap_eV": {"r²SCAN+rVV10": 3.76, "HSE06-D3(BJ)": 4.68}, "dipole_e_Å": 0.69, "other_bonds_since_the_reactants": "Ga133–H141 formed, and Hf107–F124 and Hf108–F126 parted"}, {"state": "the path's end", "is": "a minimum", "energy_eV": 0.0, "lengths_Å": {"C138–Hf112": 2.29, "Ga133–F131": 1.91, "Ga133–C138": 2.73, "F131–Hf112": 2.07}, "bonded_neighbours_Å": {"Hf112": "O109 2.05, O86 2.39, O89 2.41, F131 2.07, F119 2.14, F122 2.22, F116 2.38, F102 2.38, C138 2.29", "F131": "Ga133 1.91, Hf112 2.07", "Ga133": "F131 1.91, C134 1.92, C142 1.93", "C138": "H139 1.09, H140 1.10, H141 1.10, Hf112 2.29"}, "bader_charges_e": {"Hf112": 2.7, "F131": -0.75, "Ga133": 1.46, "C138": -0.41}, "gap_eV": {"r²SCAN+rVV10": 3.47, "HSE06-D3(BJ)": 4.38}, "dipole_e_Å": 0.87, "other_bonds_since_the_reactants": "Hf107–F124 and Hf108–F126 parted"}, {"state": "the surface after the step", "is": "a minimum", "lengths_Å": {"C138–Hf112": 2.19}, "stiff_vibrations_per_cm": [1417, 1425, 2986, 3075, 3120], "bonded_neighbours_Å": {"Hf112": "O109 2.01, O89 2.18, O86 2.22, F102 2.17, F119 2.21, F122 2.34, F116 2.37, C138 2.19", "C138": "H141 1.09, H140 1.09, H139 1.10, Hf112 2.19"}, "bader_charges_e": {"Hf112": 2.67, "C138": -0.5}, "gap_eV": {"r²SCAN+rVV10": 3.06, "HSE06-D3(BJ)": 4.01}, "band_edges_from_the_vacuum_eV": {"r²SCAN+rVV10": {"highest_filled": -7.38, "lowest_empty": -4.32}, "HSE06-D3(BJ)": {"highest_filled": -8.02, "lowest_empty": -4.0}}, "dipole_e_Å": 0.14}, {"state": "the leaving gas", "is": "a molecule of GaC₂H₆F", "lengths_Å": {"Ga133–F131": 1.77}, "bonded_neighbours_Å": {"F131": "Ga133 1.77", "Ga133": "F131 1.77, C134 1.94, C142 1.94"}, "bader_charges_e": {"F131": -0.76, "Ga133": 1.49}, "homo_lumo_gap_eV": {"r²SCAN+rVV10": 5.88, "HSE06-D3(BJ)": 6.66}}]}, "structures": {"about": "Positions in Å of the reacting groups and the atoms that hold them, with the vacuum along +z. The minima and saddles are r²SCAN+rVV10's. The slab is periodic in its plane, so two bonded atoms may be printed a cell apart.", "the path's start": "Hf112 -1.41 3.29 15.01; F131 -1.04 3.91 16.79; Ga133 -1.14 3.04 18.94; C134 0.78 3.29 19.28; H135 1.07 4.33 19.14; H136 1.02 3.01 20.31; H137 1.38 2.66 18.62; C138 -1.75 1.27 18.31; H139 -2.71 1.31 17.80; H140 -1.00 0.80 17.67; H141 -1.89 0.60 19.16; C142 -2.49 4.35 19.49; H143 -2.84 4.15 20.50; H144 -2.09 5.37 19.48; H145 -3.36 4.31 18.83", "the saddle": "Hf112 -1.41 3.26 15.39; F131 -0.75 4.50 16.86; Ga133 -0.65 3.71 18.63; C134 1.12 3.01 18.89; H135 1.84 3.83 18.89; H136 1.19 2.49 19.85; H137 1.39 2.32 18.10; C138 -1.66 1.93 17.37; H139 -2.62 1.45 17.16; H140 -0.89 1.16 17.42; H141 -1.89 2.18 18.43; C142 -2.04 4.69 19.54; H143 -2.28 4.25 20.51; H144 -1.72 5.72 19.70; H145 -2.95 4.71 18.93", "the path's end": "Hf112 -1.42 3.29 15.36; F131 -0.70 4.49 16.88; Ga133 -0.31 4.09 18.71; C134 1.42 3.28 18.88; H135 2.17 4.07 18.92; H136 1.48 2.69 19.80; H137 1.63 2.64 18.03; C138 -1.68 2.17 17.34; H139 -2.24 1.23 17.33; H140 -0.71 1.92 17.79; H141 -2.28 2.81 18.01; C142 -1.70 5.05 19.64; H143 -1.95 4.58 20.59; H144 -1.34 6.07 19.84; H145 -2.59 5.12 19.02", "the deeper bound state": "Hf107 -4.21 1.99 14.50; O109 -2.28 1.54 14.81; Hf112 -1.58 2.33 16.64; F119 0.39 2.05 15.91; F122 -3.46 3.14 16.21; F125 -1.29 0.08 16.52; F127 -4.54 0.90 16.27; F131 -0.95 4.05 17.08; F132 -7.16 0.23 16.91; Ga133 -5.48 0.48 18.02; C134 -5.72 2.16 18.94; H135 -5.22 2.96 18.41; H136 -6.77 2.41 19.01; H137 -5.29 2.07 19.95; C138 -4.89 -1.31 18.45; H139 -4.59 -1.34 19.50; H140 -5.69 -2.03 18.29; H141 -4.03 -1.60 17.85; C142 -2.09 1.69 18.66; H143 -1.15 1.47 19.17; H144 -2.69 0.78 18.71; H145 -2.59 2.49 19.22"}, "notes_on_the_results": {"doubts": ["The highest saddle lies 0.8 eV above the top of the potential's best path. Either the potential is that far off here, or DFT has lost a lower route."]}, "run_times": ["search for a molecule's low forms with the learned potential OrbMol-v2, 2 runs (10 to 13 atoms): 24 to 27 s each on 8 vCPUs (AMD EPYC).", "search for the step's paths with the learned potential PET-MAD and D3(BJ) (145 atoms): 15,024 s on 16 vCPUs (AMD EPYC).", "r²SCAN+rVV10 relaxation, with the learned potential PET-MAD choosing the steps, 13 runs (132 to 145 atoms): 49 to 341 s each on 16 vCPUs (AMD EPYC, Intel Xeon).", "r²SCAN+rVV10 single point, with a search for lower electronic states, 16 runs (132 to 145 atoms): 105 to 448 s each on 16 vCPUs (AMD EPYC, Intel Xeon).", "r²SCAN+rVV10 relaxation of a molecule in the DFT code, with the learned potential PET-MAD choosing the steps, 3 runs (10 to 13 atoms): 20 to 38 s each on 8 vCPUs (AMD EPYC).", "r²SCAN+rVV10 single point of a molecule in the DFT code, with a search for lower electronic states, 5 runs (10 to 13 atoms): 22 to 49 s each on 8 vCPUs (AMD EPYC).", "r²SCAN+rVV10 search for saddles and their ends in the DFT code, with the learned potential PET-MAD choosing the steps (145 atoms): 2,866 s on 16 vCPUs (AMD EPYC).", "rev-vdW-DF2 single point of a molecule in the DFT code, with a search for lower electronic states, 4 runs (10 to 13 atoms): 21 to 47 s each on 8 vCPUs (AMD EPYC, Intel Xeon).", "RPBE single point of a molecule in the DFT code, with a search for lower electronic states, 4 runs (10 to 13 atoms): 11 to 22 s each on 8 vCPUs (AMD EPYC).", "HSE06-D3(BJ) single point of a molecule in the DFT code, with a search for lower electronic states, 3 runs (10 to 13 atoms): 27 to 42 s each on 8 vCPUs (AMD EPYC, Intel Xeon).", "ωB97M-V single point of a molecule in the DFT code, with a search for lower electronic states, 2 runs (10 to 13 atoms): 82 to 85 s each on 8 vCPUs (AMD EPYC).", "rev-vdW-DF2 single point, with a search for lower electronic states, 4 runs (132 to 145 atoms): 56 to 199 s each on 16 vCPUs (AMD EPYC, Intel Xeon).", "RPBE single point, with a search for lower electronic states, 4 runs (132 to 145 atoms): 46 to 72 s each on 16 vCPUs (AMD EPYC).", "HSE06-D3(BJ) single point, with a search for lower electronic states, 3 runs (132 to 135 atoms): 23 to 28 s each on one H200.", "ωB97M-V single point, with a search for lower electronic states, 3 runs (132 to 135 atoms): 51 to 64 s each on one H200.", "rev-vdW-DF2 single points on 4 structures in the DFT code, with a search for lower electronic states (145 atoms): 375 s on 16 vCPUs (AMD EPYC).", "RPBE single points on 4 structures in the DFT code, with a search for lower electronic states (145 atoms): 915 s on 16 vCPUs (Intel Xeon).", "HSE06-D3(BJ) single points on 4 structures in the DFT code, with a search for lower electronic states (145 atoms): 7,513 s on 16 vCPUs (Intel Xeon).", "ωB97M-V single points on 4 structures in the DFT code, with a search for lower electronic states (145 atoms): 10,435 s on 16 vCPUs (AMD EPYC).", "r²SCAN+rVV10 force constants by finite differences in the DFT code, 5 runs (132 to 145 atoms): 227 to 3,606 s each on 16 vCPUs (AMD EPYC, Intel Xeon).", "r²SCAN+rVV10 force constants by finite differences in the DFT code, 2 runs (10 to 13 atoms): 250 to 337 s each on 8 vCPUs (AMD EPYC).", "search for bound states with the learned potential PET-MAD and D3(BJ) (145 atoms): 446 s on 16 vCPUs (AMD EPYC).", "HSE06-D3(BJ) single point, with a search for lower electronic states (145 atoms): 25 s on one H100.", "ωB97M-V single point, with a search for lower electronic states (145 atoms): 67 s on one H100.", "search for low forms with the learned potential PET-MAD and D3(BJ) (135 atoms): 1,176 s on 16 vCPUs (Intel Xeon).", "r²SCAN+rVV10 relaxation of a molecule in the DFT code, with the learned potential OrbMol-v2 choosing the steps, 2 runs (10 to 13 atoms): 18 to 20 s each on 16 vCPUs (AMD EPYC).", "HSE06-D3(BJ) single point of a molecule in the DFT code, with a search for lower electronic states (13 atoms): 14 s on one H200.", "ωB97M-V single point of a molecule in the DFT code, with a search for lower electronic states, 2 runs (10 to 13 atoms): 19 to 20 s each on one H200.", "a run of the DFT code that needed more memory (10 atoms): 65 s on 8 vCPUs (AMD EPYC)."]}